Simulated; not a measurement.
{"material": "Pd₃B on ZnO(10-10)", "family": "contacts to zinc oxide and gallium oxide", "design": {"semiconductor": "ZnO", "face": "(10-10)", "contact": "Pd3B"}, "name": "Pd₃B on ZnO(10-10)", "semiconductor": "ZnO", "semiconductor_face": "(10-10)", "contact": "Pd3B", "contact_structure": "relaxed from COD 1511295", "contact_space_group": "Pnma", "spin": "none, so any magnetic order is left out", "terminating_element": null, "segregated_element": null, "method": "Periodic cells of alternating semiconductor and contact, each with two interfaces and its own orientation of the contact, which takes the strain. The learned potential PET-MAD chose each cell's endings and arrangement. Our DFT code then relaxed all but the semiconductor's middle in r²SCAN (PAW, 480 eV). A barrier joins r²SCAN's Fermi level to the bulk's HSE06 band edges through the electrostatic potential in that middle, with spin–orbit coupling in the valence edge. It and the interface energy are means of the cell's two interfaces. The interface energy is against the bulk semiconductor and the strained contact, whose strain energy is the learned potential's, at the chemical potentials given, which are in the middle of any range that is left free, and against the pure element for any added atoms. That with no reservoir has each cell at the potentials that favour it least, of those that the two crystals allow. A relaxation has settled once its forces are under 0.12 eV/Å and the next step promises under 0.03 eV, or once they are under 0.35 eV/Å and two steps have gained under 0.03 eV.", "check_against_measurements": {"summary": "This method failed its comparison with measurements on such contacts. Against published electron barriers of 28 contacts on ZnO and β-Ga₂O₃, it was 0.57 eV off (root mean square), and 0.28 eV too low on average. The difference between two contacts was 0.75 eV off, which is worse than the 0.25 eV of predicting none, as it makes barriers vary with the metal far more than measured ones do. Compounds and interface energies are unchecked. That comparison came before the search was made to favour stoichiometric faces, and a rerun of most of its cases was still worse than predicting none. The calculated gaps of ZnO and β-Ga₂O₃ are only 2.50 and 4.19 eV, against a measured 3.35 (as quoted in Allen's thesis, University of Canterbury, 2008) and 4.88 (as quoted by Mock et al., Physical Review B 96, 245205, 2017), so hole barriers are probably too low. So these values are this method's, and aren't known to be a real contact's.", "properties": {}}, "notes": ["with one cell, the barrier is that of the arrangement found, and another search could give a different one", "every interface is clean and at 0 K; the search lets the outer 3 to 4 Å of each crystal mix, which for a reactive metal can take up most or all of the contact, as that may be only 11 Å thick", "the search is short and can miss the lowest arrangement, and the barriers have no image lowering or band bending", "the k-mesh is shifted to leave out the zone's centre, so states at a band's very edge aren't sampled; a negative barrier means that the Fermi level lies in the band, and its size is rough", "VASP supplied the band edges' small steps from the k-mesh to the true extrema, and the spin–orbit shift", "in choosing the cells, any more or less O than a stoichiometric face has was priced at whichever end of the semiconductor's range of chemical potentials favours it least"], "caution": "Some of these results are doubtful; see the notes after them.", "electron_barrier_eV": -0.01, "hole_barrier_eV": 2.51, "hse06_band_gap_eV": 2.5, "interface_energy_J_per_m2": 1.18, "interface_energy_with_no_reservoir_J_per_m2": 1.26, "values_are": "means over the cells", "cells_without_a_result": 0, "barrier_standard_error_eV": 0.27, "barrier_standard_error_is": "from the 0.27 eV by which such a contact's cells usually scatter", "chemical_potentials_against_the_elements_eV": {"Zn": -1.64, "O": -1.64, "Pd": -0.18, "B": -0.55}, "cells": [{"contact_face": "(010)", "contact_strains_percent": [0.0, -4.7], "area_angstrom2": 50.8, "formula": "B15O48Pd42Zn48", "electron_barrier_eV": -0.01, "hole_barrier_eV": 2.51, "interface_energy_J_per_m2": 1.18, "rough_electron_barriers_at_the_semiconductors_upper_and_lower_faces_from_the_field_in_its_middle_eV": [0.05, -0.07], "k_mesh": [6, 4, 1], "largest_force_eV_per_angstrom": 0.051, "relaxation_settled": true, "thickest_mixed_layer_angstrom": 0.0, "contact_atoms": 57, "contact_atoms_over_3.6_angstrom_from_the_semiconductors": 36, "structure_from_the_learned_potential": {"lattice_angstrom": [[0.0, 5.226, 0.0], [-9.716, 0.0, 0.0], [0.872, -2.005, 37.161]], "species": ["Pd", "Pd", "Pd", "Pd", "Pd", "Pd", "Pd", "Pd", "B", "B", "Pd", "Pd", "Pd", "Pd", "Pd", "Pd", "B", "B", "Zn", "Zn", "O", "O", "Zn", "O", "O", "O", "Zn", "O", "Zn", "Zn", "Zn", "O", "Zn", "Zn", "O", "O", "O", "O", "O", "Zn", "Zn", "Zn", "Zn", "O", "Zn", "O", "Zn", "O", "Zn", "O", "Zn", "O", "Zn", "O", "Zn", "O", "Zn", "O", "Zn", "O", "Zn", "O", "Zn", "O", "Zn", "O", "Zn", "O", "Zn", "O", "Zn", "O", "Zn", "O", "Zn", "O", "Zn", "O", "Zn", "O", "Zn", "O", "Zn", "O", "Zn", "O", "Zn", "O", "Zn", "O", "Zn", "Zn", "Zn", "O", "O", "O", "O", "Zn", "O", "O", "Zn", "Zn", "Zn", "Zn", "Zn", "O", "O", "O", "O", "O", "Zn", "Zn", "O", "Zn", "B", "B", "Pd", "Pd", "Pd", "Pd", "B", "Pd", "Pd", "Pd", "Pd", "Pd", "Pd", "Pd", "Pd", "Pd", "Pd", "Pd", "Pd", "B", "B", "B", "B", "Pd", "Pd", "Pd", "Pd", "Pd", "Pd", "Pd", "Pd", "Pd", "Pd", "Pd", "Pd", "B", "B", "B", "B"], "cartesian_positions_angstrom": [[-8.065, 0.508, -15.647], [-4.068, 3.092, -15.619], [-8.91, 3.111, -15.58], [-3.222, 0.503, -15.573], [-5.653, 5.038, -14.561], [-0.745, 5.181, -14.557], [-6.516, 2.485, -14.475], [-1.65, 2.555, -14.487], [-2.392, 0.8, -13.583], [-6.683, 0.974, -13.152], [-7.804, 4.429, -13.062], [-3.39, 4.179, -12.938], [-8.786, 1.728, -12.885], [-4.563, 1.541, -12.827], [-0.588, 4.113, -12.175], [-1.952, 1.737, -11.9], [-4.419, 3.044, -11.53], [-8.512, 3.193, -11.508], [-8.189, 0.295, -10.668], [-4.801, 0.226, -10.651], [-4.821, 3.293, -10.283], [-8.135, 3.166, -10.216], [-1.664, 5.145, -10.114], [-1.615, 3.198, -10.011], [-6.487, 0.592, -9.582], [-9.65, 0.566, -9.324], [-6.46, 2.521, -9.344], [-3.345, 0.56, -9.297], [-3.171, 2.49, -9.163], [-0.061, 2.498, -9.15], [-6.483, 5.22, -7.636], [-6.471, 3.23, -7.558], [-9.68, 5.187, -7.432], [-3.281, 5.179, -7.404], [-3.267, 3.208, -7.382], [-9.691, 3.217, -7.367], [-8.039, 0.612, -6.579], [-1.621, 0.602, -6.561], [-4.927, 0.608, -6.572], [-8.04, 2.589, -6.506], [-4.912, 2.583, -6.502], [-1.62, 2.58, -6.475], [-4.868, 0.008, -4.667], [-4.864, 3.252, -4.675], [-1.619, 0.006, -4.654], [-1.62, 3.255, -4.653], [-8.089, 0.011, -4.673], [-8.089, 3.254, -4.676], [-6.478, 2.62, -3.74], [-6.478, 0.64, -3.74], [-3.239, 2.62, -3.74], [-3.239, 0.64, -3.74], [0.0, 2.62, -3.74], [0.0, 0.64, -3.74], [-3.239, 0.008, -1.87], [-3.239, 3.253, -1.87], [0.0, 0.008, -1.87], [0.0, 3.253, -1.87], [-6.478, 0.008, -1.87], [-6.478, 3.253, -1.87], [-4.858, 2.62, -0.935], [-4.858, 0.64, -0.935], [-1.619, 2.62, -0.935], [-1.619, 0.64, -0.935], [-8.097, 2.62, -0.935], [-8.097, 0.64, -0.935], [-1.619, 0.008, 0.935], [-1.619, 3.253, 0.935], [-8.097, 0.008, 0.935], [-8.097, 3.253, 0.935], [-4.858, 0.008, 0.935], [-4.858, 3.253, 0.935], [-3.239, 2.62, 1.87], [-3.239, 0.64, 1.87], [0.0, 2.62, 1.87], [0.0, 0.64, 1.87], [-6.478, 2.62, 1.87], [-6.478, 0.64, 1.87], [0.0, 0.008, 3.74], [0.0, 3.253, 3.74], [-6.478, 0.008, 3.74], [-6.478, 3.253, 3.74], [-3.239, 0.008, 3.74], [-3.239, 3.253, 3.74], [-1.617, 2.622, 4.66], [-1.616, 0.64, 4.678], [-8.097, 2.618, 4.652], [-8.098, 0.638, 4.671], [-4.86, 2.624, 4.669], [-4.862, 0.641, 4.671], [-4.888, 5.206, 6.505], [-8.097, 5.204, 6.503], [-1.601, 5.224, 6.524], [-8.094, 3.232, 6.536], [-1.594, 3.244, 6.552], [-4.869, 3.224, 6.573], [-3.248, 0.622, 7.408], [-3.214, 2.597, 7.442], [-6.503, 0.595, 7.484], [-9.691, 0.635, 7.489], [-6.504, 2.577, 7.48], [-9.697, 2.619, 7.486], [-3.398, 5.186, 9.219], [-9.619, 5.206, 9.288], [-6.427, 5.121, 9.3], [-3.19, 3.233, 9.341], [-6.555, 3.172, 9.372], [-9.636, 3.257, 9.361], [-1.693, 0.64, 10.044], [-4.9, 0.608, 10.202], [-4.84, 2.578, 10.212], [-1.595, 3.031, 10.432], [-8.012, 0.58, 10.453], [-8.099, 2.77, 10.605], [-1.573, 0.704, 11.38], [-8.101, 0.181, 11.765], [-4.731, 4.331, 12.145], [-0.284, 4.643, 12.398], [-0.388, 2.07, 12.387], [-5.695, 1.654, 12.419], [-3.98, 2.644, 12.845], [-7.405, 3.766, 12.871], [-2.87, 0.918, 12.976], [-7.999, 1.074, 13.681], [-2.397, 3.556, 13.749], [-4.883, 2.905, 14.768], [-5.594, 0.274, 14.81], [-9.566, 3.141, 14.846], [-0.804, 0.529, 14.856], [-7.177, 2.329, 16.168], [-2.34, 2.331, 16.263], [-8.105, 4.962, 16.219], [-3.241, 4.934, 16.148], [-6.141, 4.154, 16.298], [-1.225, 4.162, 16.187], [-4.349, 1.502, 16.221], [-9.2, 1.57, 16.233], [-4.807, 3.084, 17.572], [-9.701, 3.058, 17.627], [-5.602, 0.478, 17.618], [-0.748, 0.432, 17.623], [-8.039, 1.142, 18.758], [-3.17, 1.121, 18.74], [-7.248, 3.744, 18.714], [-2.403, 3.736, 18.794], [-5.677, 1.845, 20.127], [-0.803, 1.854, 20.146], [-4.748, 4.452, 20.134], [-9.589, 4.473, 20.124], [-8.502, 2.634, 20.19], [-3.672, 2.605, 20.162], [-6.768, 5.252, 20.12], [-1.883, 5.253, 20.163]]}, "structure_relaxed_in_r2scan": {"lattice_angstrom": [[0.0, 5.226, 0.0], [-9.716, 0.0, 0.0], [0.868, -2.013, 37.114]], "species": ["Pd", "Pd", "Pd", "Pd", "Pd", "Pd", "Pd", "Pd", "B", "B", "Pd", "Pd", "Pd", "Pd", "Pd", "Pd", "B", "B", "Zn", "Zn", "O", "O", "Zn", "O", "O", "O", "Zn", "O", "Zn", "Zn", "Zn", "O", "Zn", "Zn", "O", "O", "O", "O", "O", "Zn", "Zn", "Zn", "Zn", "O", "Zn", "O", "Zn", "O", "Zn", "O", "Zn", "O", "Zn", "O", "Zn", "O", "Zn", "O", "Zn", "O", "Zn", "O", "Zn", "O", "Zn", "O", "Zn", "O", "Zn", "O", "Zn", "O", "Zn", "O", "Zn", "O", "Zn", "O", "Zn", "O", "Zn", "O", "Zn", "O", "Zn", "O", "Zn", "O", "Zn", "O", "Zn", "Zn", "Zn", "O", "O", "O", "O", "Zn", "O", "O", "Zn", "Zn", "Zn", "Zn", "Zn", "O", "O", "O", "O", "O", "Zn", "Zn", "O", "Zn", "B", "B", "Pd", "Pd", "Pd", "Pd", "B", "Pd", "Pd", "Pd", "Pd", "Pd", "Pd", "Pd", "Pd", "Pd", "Pd", "Pd", "Pd", "B", "B", "B", "B", "Pd", "Pd", "Pd", "Pd", "Pd", "Pd", "Pd", "Pd", "Pd", "Pd", "Pd", "Pd", "B", "B", "B", "B"], "cartesian_positions_angstrom": [[-8.081, 0.524, -15.644], [-4.038, 3.107, -15.577], [-8.888, 3.133, -15.59], [-3.228, 0.519, -15.546], [-5.659, 5.025, -14.537], [-0.76, 5.17, -14.57], [-6.516, 2.468, -14.463], [-1.619, 2.552, -14.464], [-2.338, 0.802, -13.551], [-6.68, 0.969, -13.151], [-7.796, 4.422, -13.062], [-3.38, 4.215, -12.945], [-8.797, 1.719, -12.892], [-4.526, 1.555, -12.862], [-0.568, 4.15, -12.173], [-1.988, 1.804, -11.867], [-4.37, 3.042, -11.54], [-8.522, 3.197, -11.51], [-8.224, 0.309, -10.697], [-4.793, 0.252, -10.687], [-4.807, 3.311, -10.3], [-8.142, 3.159, -10.217], [-1.686, 5.177, -10.154], [-1.629, 3.235, -9.966], [-6.493, 0.591, -9.6], [-9.658, 0.581, -9.316], [-6.451, 2.525, -9.384], [-3.37, 0.583, -9.283], [-3.192, 2.513, -9.157], [-0.065, 2.513, -9.157], [-6.484, 5.22, -7.668], [-6.469, 3.226, -7.579], [-9.682, 5.189, -7.452], [-3.286, 5.185, -7.42], [-3.274, 3.216, -7.36], [-9.689, 3.222, -7.355], [-8.035, 0.611, -6.58], [-1.623, 0.605, -6.555], [-4.938, 0.608, -6.568], [-8.036, 2.587, -6.52], [-4.921, 2.582, -6.508], [-1.62, 2.585, -6.481], [-4.87, 0.007, -4.681], [-4.866, 3.251, -4.669], [-1.618, 0.005, -4.666], [-1.62, 3.255, -4.643], [-8.087, 0.01, -4.69], [-8.087, 3.251, -4.674], [-6.478, 2.62, -3.74], [-6.478, 0.64, -3.74], [-3.239, 2.62, -3.74], [-3.239, 0.64, -3.74], [0.0, 2.62, -3.74], [0.0, 0.64, -3.74], [-3.239, 0.008, -1.87], [-3.239, 3.253, -1.87], [0.0, 0.008, -1.87], [0.0, 3.253, -1.87], [-6.478, 0.008, -1.87], [-6.478, 3.253, -1.87], [-4.858, 2.62, -0.935], [-4.858, 0.64, -0.935], [-1.619, 2.62, -0.935], [-1.619, 0.64, -0.935], [-8.097, 2.62, -0.935], [-8.097, 0.64, -0.935], [-1.619, 0.008, 0.935], [-1.619, 3.253, 0.935], [-8.097, 0.008, 0.935], [-8.097, 3.253, 0.935], [-4.858, 0.008, 0.935], [-4.858, 3.253, 0.935], [-3.239, 2.62, 1.87], [-3.239, 0.64, 1.87], [0.0, 2.62, 1.87], [0.0, 0.64, 1.87], [-6.478, 2.62, 1.87], [-6.478, 0.64, 1.87], [0.0, 0.008, 3.74], [0.0, 3.253, 3.74], [-6.478, 0.008, 3.74], [-6.478, 3.253, 3.74], [-3.239, 0.008, 3.74], [-3.239, 3.253, 3.74], [-1.617, 2.62, 4.673], [-1.614, 0.639, 4.674], [-8.097, 2.615, 4.662], [-8.099, 0.636, 4.666], [-4.859, 2.622, 4.685], [-4.862, 0.64, 4.665], [-4.887, 5.208, 6.516], [-8.102, 5.201, 6.512], [-1.598, 5.22, 6.534], [-8.097, 3.23, 6.529], [-1.594, 3.242, 6.549], [-4.865, 3.224, 6.573], [-3.243, 0.626, 7.399], [-3.212, 2.598, 7.474], [-6.508, 0.598, 7.47], [-9.693, 0.634, 7.5], [-6.506, 2.578, 7.501], [-9.697, 2.62, 7.506], [-3.399, 5.192, 9.228], [-9.636, 5.216, 9.318], [-6.438, 5.127, 9.309], [-3.174, 3.242, 9.35], [-6.558, 3.181, 9.366], [-9.635, 3.266, 9.358], [-1.708, 0.653, 10.066], [-4.907, 0.642, 10.156], [-4.842, 2.604, 10.263], [-1.587, 3.049, 10.477], [-8.015, 0.59, 10.444], [-8.098, 2.783, 10.624], [-1.606, 0.675, 11.409], [-8.102, 0.197, 11.764], [-4.759, 4.376, 12.129], [-0.277, 4.615, 12.366], [-0.407, 2.033, 12.411], [-5.704, 1.683, 12.455], [-3.996, 2.704, 12.841], [-7.432, 3.758, 12.875], [-2.896, 0.957, 13.018], [-7.993, 1.062, 13.659], [-2.397, 3.586, 13.725], [-4.862, 2.918, 14.772], [-5.571, 0.287, 14.829], [-9.575, 3.118, 14.844], [-0.794, 0.51, 14.852], [-7.17, 2.316, 16.152], [-2.331, 2.312, 16.259], [-8.106, 4.95, 16.199], [-3.238, 4.913, 16.183], [-6.15, 4.153, 16.307], [-1.237, 4.157, 16.178], [-4.331, 1.501, 16.215], [-9.187, 1.56, 16.232], [-4.811, 3.078, 17.562], [-9.705, 3.065, 17.608], [-5.592, 0.473, 17.611], [-0.742, 0.438, 17.61], [-8.032, 1.137, 18.727], [-3.165, 1.114, 18.746], [-7.246, 3.74, 18.692], [-2.412, 3.728, 18.784], [-5.677, 1.866, 20.102], [-0.808, 1.878, 20.129], [-4.73, 4.47, 20.139], [-9.585, 4.497, 20.101], [-8.51, 2.643, 20.137], [-3.673, 2.61, 20.164], [-6.742, 5.259, 20.08], [-1.868, 5.261, 20.138]]}}], "notes_on_the_results": {"notes": ["at electron barriers under 0.37 eV the Fermi level is inside r²SCAN's own conduction band, whose electrons may hold the barrier up", "the search could add or remove atoms at the chemical potentials given, as if from a reservoir, and the interface energy includes what that gained; had the two crystals been their only source, with pure elements left over, the same cells would give 1.26 J/m², or less if those elements reacted in turn"]}, "run_times": ["structure search with the learned potential PET-MAD (153 atoms): 889 s on 16 vCPUs (AMD EPYC).", "r²SCAN relaxation in our DFT code (153 atoms): 186 s on 16 vCPUs (AMD EPYC).", "r²SCAN single point in our DFT code (153 atoms): 1,594 s on 16 vCPUs (AMD EPYC)."]}